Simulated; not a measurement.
{"formula": "Ba2TiOF6", "space_group": "Cc", "property": "point defect", "of": {"defect": "interstitial F"}, "method": {"name": "r²SCAN supercell at one k-point, searched from several starting structures in PBEsol, corrected for its size, and set against HSE06's band edges", "program": "VASP 6.6.1, with our DFT code for the band edges and the permittivity, and pydefect 0.10.1 for the correction", "known_error": "This sort of defect wasn't checked systematically, but donors' levels deeper than 0.1 eV were 0.4 eV from measured ones on average, and anion vacancies' 0.6 eV; formation energies were 0.5 eV off for Schottky and Frenkel pairs, nearly all in halides, and a like calculation of neutral oxygen vacancies was 0.8 eV off."}, "notes": ["Charges from +1 to −1 were calculated, in a supercell of 80 atoms whose images lie 11.4 Å apart. There, at one mean-value k-point, away from Γ, VASP relaxed nine defect structures with PBEsol, and then, with r²SCAN, the best at each charge that the defect held. A relaxation stops, often at its first step in the second functional, once it is predicted to gain under 4 meV more in the first or 8 meV in the second, and that gain is counted. One that runs out of steps may have up to 50 meV left. The size correction (after Kumagai and Oba) uses a static permittivity of 10.6 to 13.0 by axis.", "Each charge's spin was chosen at a k-point that splits degenerate levels, and in PBEsol unless another came close there, so a higher one may be the true one. Only its likeliest places were calculated, so a lower one may have been missed. Only the nearest neighbours are listed, so longer bonds may be left out.", "The remaining notes are on the crystal's structure and ground state.", "In a wide-gap oxide of Ti, V, Nb, Ta, Mo or W, the gap in r²SCAN is typically 0 to 15% below the measured edge of absorption, by our tests."], "caution": "Some of these results are doubtful; see the notes after them.", "values": {"stable_charges": null, "transition_levels": null, "formation_energy_with_fermi_level_at_valence_band_top_eV": null, "formation_energy_with_fermi_level_in_mid_gap_eV": null}, "structure": {"cell": {"a": 11.411, "b": 9.306, "c": 7.224, "beta": 126.73}, "sites": [["Ba", "4a", 0, 0.1203, 0], ["Ba", "4a", 0.2027, 0.3265, 0.655], ["Ti", "4a", 0.3767, 0.0063, 0.569], ["O", "4a", 0.3723, 0.0632, 0.7934], ["F", "4a", 0.0018, 0.1456, 0.3719], ["F", "4a", 0.0584, 0.4053, 0.1771], ["F", "4a", 0.1872, 0.0863, 0.8903], ["F", "4a", 0.2814, 0.1823, 0.3906], ["F", "4a", 0.3165, 0.4585, 0.0477], ["F", "4a", 0.4769, 0.1687, 0.209]], "relaxed_in": "r²SCAN", "starting_structure": "a measured one from the Crystallography Open Database"}, "ground_state": {"method": "r²SCAN", "program": "our DFT code", "energy_above_hull_meV_per_atom": 7, "magnetic_order": "none"}, "notes_on_the_results": {"notes": ["The band edges are HSE06's, by our DFT code, 5.9 eV apart. Aligned by the mean electrostatic potential, HSE06's valence-band top lies 0.86 eV below r²SCAN's, and its conduction-band bottom 0.58 eV above r²SCAN's, whose gap is 4.42 eV with the supercell's settings. Unless it is said below, a deep level stays put while those edges move, so its depth changes by that edge's shift.", "The defect's levels aren't settled, since at a charge of +1 a run didn't finish or didn't settle.", "The study goes on without counting those runs of the defect, so none of the numbers below is settled. As the Fermi level rises through the gap, the defect's charge goes from +1 to −1. (+1/−1) lies 1.71 eV above the valence-band top and 4.16 eV below the conduction-band bottom. It takes more than one electron at once, but there the charge 0 lies 0.04 eV higher, so near that a negative U isn't shown. A missing state could only deepen the acceptor level.", "At a charge of −1, it has 1 Ti at 1.99 Å, 2 F at 2.26 to 2.31 Å and 2 Ba at 2.73 Å, and one F atom has moved 0.8 Å away from it. At a charge of +1, it has 1 O at 1.46 Å.", "Formation energy, not settled: 1.53 eV with the Fermi level in mid-gap (1.05 eV at the valence-band top and −1.40 eV at the conduction-band bottom), under the conditions of growth that favour the defect most, with a chemical potential, counted from the element at 0 K, of −2.75 eV for F, in equilibrium with O₂ gas at 1000 K and 1 bar, solid BaTiOF₄ from the Materials Project and solid BaTiF₆ from the Materials Project. Under the conditions that favour it least, it costs 1.85 eV more. Where the energy is below zero, the defect would form until it had moved the Fermi level. These energies put the crystal 7 meV per atom above its competing phases of other formulas, which is within the functional's error, so it is taken as level with them, which narrows the chemical potentials' range or fixes them.", "At a charge of 0 the defect can capture an electron from the conduction-band bottom, which frees 4.20 eV. Its luminescence isn't settled, since its levels aren't, so these numbers are only for information. The atoms then rearrange, by 24.6 amu^½ Å in mass-weighted distance, and give 3.01 eV to phonons, so the emission peaks at 1.19 eV. Of that relaxation, 0.50 eV is the correction for the cell's size, mostly for the ions' polarisation beyond it. The motion and its forces are only those within the cell. An atom moves by 1.5 Å or more, so that distance is too long if a like site lies nearer. By the forces that set off that motion, the phonons' mean energy is 48 meV, and so the Huang–Rhys factor is 63. That makes the band 0.89 eV wide at half its height in the cold, and 1.05 eV at 300 K. The two states' parabolas cross 0.12 eV up, which is the classical barrier to capture without light. Any error in HSE06's gap passes into these energies. This capture is at the level (0/−1), 1.66 eV above the valence-band top and 4.20 eV below the conduction-band bottom. That isn't among the levels above, since the state at a charge of 0 misses being stable by 0.04 eV where it comes nearest. In that state, with one unpaired electron and 71% of the atoms' spin on one O, it has 1 Ti at 1.93 Å, 1 O at 2.01 Å, 1 F at 2.28 Å and 1 Ba at 2.49 Å, and one F atom has moved 0.8 Å away from it.", "At a charge of +1 at least one starting structure didn't settle, or rearranged the whole cell, and is left out."]}, "run_times": {"this_property": ["Our DFT code, r²SCAN single point (20 atoms, 32 k-points): 17 s on 4 vCPUs (AMD EPYC).", "Our DFT code, HSE06 single point with band energies (20 atoms, 18 k-points, bands at 2 k-points): 73 s on 16 vCPUs (AMD EPYC).", "Our DFT code, r²SCAN single point with band energies (20 atoms, 60 k-points, bands at 4 k-points): 47 s on 4 vCPUs (AMD EPYC).", "Our DFT code, r²SCAN DFPT Γ-point phonons, permittivity and Born charges with their ground state (20 atoms, 32 k-points, further k-points of its own for the field's response): 53 s on 16 vCPUs (AMD EPYC).", "pydefect, finite-size charge corrections, 11 runs: 2 to 3 s each on 4 vCPUs (AMD EPYC), summing to 23 s.", "Its runs, timed or not, include those on the perfect crystal, and any on an element, but not those behind its hull of competing phases."]}}